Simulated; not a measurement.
{"formula": "Sr2BiScO6", "space_group": "P2_1/c", "property": "relaxed structure and formation energy", "method": {"name": "r²SCAN", "program": "dft", "known_error": "On oxides and halides in our tests, it missed measured formation enthalpies by 0.07 eV per atom and volumes by 1% on average. Its competing phases and elements may have used one too. Put on one zero, their energies agreed within 0.13 meV per atom in nine of ten, but about one magnetic run in fifty ended in another state."}, "notes": ["A learned potential took the relaxation's first steps, and DFT finished it. No distortion of lower symmetry was looked for, except any that an order of spins or orbitals brings, so the crystal may be unstable against one.", "The values with spin–orbit coupling rest on a further run, with no atom moved. All the others leave it out. In our tests on four compounds of Pb, formation energies lay 0.12 eV per atom below measured enthalpies on average without the coupling, and 0.03 below with it.", "The hull is built from a list of measured and predicted phases of these elements, in the same method. Most of those were relaxed by a learned potential and then loosely by DFT, which in a few left the potential's cell as it was.", "In our tests the cohesive energies of 22 transition metals missed by 0.4 eV per atom on average, and a compound carries its elements' errors in proportion.", "Without spin–orbit coupling, which lowers free atoms of Tl, Pb, Bi and Po, the cohesive energy is too high.", "A label such as O1 counts that element's sites, in the structure's order.", "The gap in r²SCAN is typically 20 to 30% too narrow, by our tests."], "values": {"formation_energy_eV_per_atom": -2.676, "energy_above_hull_meV_per_atom": 0, "cohesive_energy_eV_per_atom": 5.37, "band_gap_eV": 2.66, "gap_is_direct": false, "least_direct_gap_eV": 2.72, "density_g_per_cm3": 6.31, "volume_Å3_per_atom": 13.81, "magnetic_order": "none", "formation_energy_with_spin_orbit_eV_per_atom": -2.63, "band_gap_with_spin_orbit_eV": 2.69, "least_direct_gap_with_spin_orbit_eV": 2.75, "dimensions_of_bonding": 3, "is_polar": false, "nearest_neighbours_Å": {"Bi–O": 2.1, "Sc–O": 2.1, "Sr–O": 2.52}, "neighbours": {"Sr": "10 O (8 at 2.52 to 2.89 and 2 at 3.25 to 3.29 Å) [2 more O at 3.46 Å]", "Bi": "6 O at 2.10 Å [BiO₆ octahedron]", "Sc": "6 O at 2.10 Å [ScO₆ octahedron]", "O1": "1 Bi at 2.10 Å, 1 Sc at 2.10 Å (Bi–O–Sc 156°) and 4 Sr (2 at 2.52 to 2.65 and 2 at 3.25 to 3.29 Å)", "O2": "1 Bi at 2.10 Å, 1 Sc at 2.10 Å (Bi–O–Sc 156°) and 3 Sr (1 at 2.54, 1 at 2.79 and 1 at 2.89 Å)", "O3": "1 Bi at 2.10 Å, 1 Sc at 2.10 Å (Bi–O–Sc 156°) and 3 Sr (1 at 2.55, 1 at 2.79 and 1 at 2.89 Å)"}, "shortest_distances_of_other_pairs_Å": {"Sr–Sc": 3.4, "Sr–Bi": 3.41}, "lowest_mixture_of_other_formulas": [{"formula": "Sr4Bi2O9", "space_group": "P2_1/c", "share_of_atoms": 0.375, "formation_energy_eV_per_atom": -2.206, "structure_is_by_analogy": true}, {"formula": "SrSc2O4", "space_group": "Pnma", "share_of_atoms": 0.35, "formation_energy_eV_per_atom": -3.647, "structure_is_from": "the Materials Project"}, {"formula": "Sr2Bi2O7", "space_group": "Imma", "share_of_atoms": 0.275, "formation_energy_eV_per_atom": -1.875, "structure_is_by_analogy": true}], "energy_above_that_mixture_meV_per_atom": -57}, "structure": {"cell": {"a": 5.785, "b": 5.827, "c": 10.029, "beta": 125.2}, "sites": [["Sr", "4e", 0.2574, 0.0331, 0.7502], ["Bi", "2a", 0, 0, 0], ["Sc", "2d", 0.5, 0, 0.5], ["O", "4e", 0.1755, 0.0186, 0.2499], ["O", "4e", 0.252, 0.714, 0.0393], ["O", "4e", 0.3254, 0.2139, 0.0393]], "relaxed_in": "r²SCAN", "before_relaxation": {"source": "a calculated one from the Alexandria database", "space_group": "P2_1/c", "cell": {"a": 5.845, "b": 5.91, "c": 10.144, "beta": 125.13}, "sites": [["Sr", "4e", 0.2589, 0.0373, 0.7503], ["Bi", "2a", 0, 0, 0], ["Sc", "2d", 0.5, 0, 0.5], ["O", "4e", 0.1717, 0.0226, 0.2512], ["O", "4e", 0.2537, 0.7107, 0.0421], ["O", "4e", 0.3322, 0.2131, 0.0422]]}}, "notes_on_the_results": {"notes": ["Through its 10 O, Sr shares faces with 2 Sr, 2 Bi and 2 Sc, edges with 4 Sr, 2 Bi and 2 Sc, and corners with 8 Sr. Through its 6 O, Bi shares faces with 4 Sr, edges with 4 Sr, and corners with 6 Sc. Through its 6 O, Sc shares faces with 4 Sr, edges with 4 Sr, and corners with 6 Bi.", "The formation energy is relative to fcc Sr (ferromagnetic in r²SCAN, unlike the real metal; the moments lower that metal by about 8 meV per Sr atom), rhombohedral Bi, hcp Sc (ferromagnetic in r²SCAN, unlike the real metal; the moments lower that metal by about 40 meV per Sc atom) and O₂ molecules.", "Another structure of this formula, one from the Materials Project in space group Fm-3m, lies 47 meV per atom above the crystal.", "The relaxed crystal is itself among the listed phases, one from Alexandria.", "No moments survive from a start with parallel spins.", "The band gap is indirect, from a point near k = (0.38, 0.34, −0.36) to Γ. The least direct gap lies at the zone-boundary point k = (0.5, 0.5, −0.5). Here k is in the reciprocal axes of the conventional cell."]}, "run_times": {"relaxation_and_ground_state": ["The learned potential PET-MAD, first guess at the structure, which DFT may not use (20 atoms): 10 s on 4 vCPUs (AMD EPYC).", "r²SCAN single point, 2 runs (20 atoms): 10 s (24 k-points) and 13 s (36 k-points, spin-polarised) on 4 vCPUs (AMD EPYC).", "r²SCAN single point (20 atoms, 150 k-points): 10 s on 16 vCPUs (AMD EPYC).", "r²SCAN relaxation (20 atoms, 36 k-points, 4 steps): 7 s on 16 vCPUs (AMD EPYC).", "r²SCAN single point with band energies, 2 runs (20 atoms, 36 k-points): 9 s (bands at 40 k-points) and 11 s (bands at 96 k-points) on 16 vCPUs (AMD EPYC).", "r²SCAN single point with band energies (20 atoms, 36 k-points, bands at 15 k-points): 16 s on 4 vCPUs (AMD EPYC).", "r²SCAN+SOC single point with band energies (20 atoms, 24 k-points, bands at 11 k-points): 16 s on 16 vCPUs (AMD EPYC).", "Together these used 17 vCPU-minutes."]}}